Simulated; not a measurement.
{"formula": "CaIrIn3", "space_group": "Pnma", "property": "relaxed structure and formation energy", "method": {"name": "r²SCAN", "program": "dft", "known_error": "On alloys and other crystals with few anions or none in our tests, it missed measured formation enthalpies by 0.05 eV per atom and volumes by 1.5% on average. Its competing phases and elements may have used any of our builds. Put on one zero, their energies agreed within 0.13 meV per atom in nine of ten, but about one magnetic run in fifty ended in another state."}, "notes": ["The values with spin–orbit coupling rest on a further run, with no atom moved. All the others leave it out.", "The hull is built from a list of measured and predicted phases of these elements, in the same method. Most of those were relaxed by a learned potential and then loosely by DFT, which in a few left the potential's cell as it was.", "In our tests the cohesive energies of 22 transition metals missed by 0.4 eV per atom on average, and a compound carries its elements' errors in proportion.", "The states at the Fermi level are averaged over about 0.1 eV.", "A label such as In1 counts that element's sites, in the structure's order.", "The formation energy is relative to fcc Ca, fcc Ir and tetragonal In.", "Our list of phases has no other structure of this formula, so none was compared."], "structure": {"cell": {"a": 9.083, "b": 4.397, "c": 11.777}, "sites": [["Ca", "4c", 0.2025, 0.25, 0.0009], ["Ir", "4c", 0.1194, 0.25, 0.643], ["In", "4c", 0.0563, 0.25, 0.4165], ["In", "4c", 0.348, 0.25, 0.2882], ["In", "4c", 0.4005, 0.25, 0.7045]], "relaxed_in": "r²SCAN", "before_relaxation": {"source": "a calculated one from the Alexandria database", "space_group": "Pnma", "cell": {"a": 9.207, "b": 4.432, "c": 11.763}, "sites": [["Ca", "4c", 0.2045, 0.25, 0.0002], ["Ir", "4c", 0.1214, 0.25, 0.6438], ["In", "4c", 0.055, 0.25, 0.4155], ["In", "4c", 0.3443, 0.25, 0.289], ["In", "4c", 0.4036, 0.25, 0.701]]}}, "values": {"formation_energy_eV_per_atom": -0.468, "energy_above_hull_meV_per_atom": 35, "cohesive_energy_eV_per_atom": 3.75, "band_gap_eV": 0.0, "states_at_fermi_level_per_eV_per_atom": 0.49, "unenhanced_sommerfeld_coefficient_mJ_per_K2_per_mol_of_atoms": 1.15, "density_g_per_cm3": 8.14, "volume_Å3_per_atom": 23.52, "magnetic_order": "none", "formation_energy_with_spin_orbit_eV_per_atom": -0.464, "band_gap_with_spin_orbit_eV": 0.0, "states_at_fermi_level_with_spin_orbit_per_eV_per_atom": 0.5, "dimensions_of_bonding": 3, "is_polar": false, "nearest_neighbours_Å": {"Ir–In": 2.65, "Ca–Ir": 3.2}, "neighbours": {"Ca": "2 Ir at 3.20 Å and 11 In at 3.26 to 4.07 Å", "Ir": "7 In at 2.65 to 2.81 Å and 2 Ca at 3.20 Å", "In1": "3 Ir (1 at 2.73 and 2 at 2.81 Å), 6 In at 3.05 to 3.35 Å and 3 Ca (2 at 3.26 and 1 at 3.36 Å) [distorted cuboctahedron]", "In2": "2 Ir at 2.80 Å, 6 In at 3.05 to 3.30 Å and 4 Ca (2 at 3.36, 1 at 3.63 and 1 at 4.07 Å)", "In3": "2 Ir at 2.65 and 2.68 Å (154° apart), 6 In (2 at 3.17, 2 at 3.30 and 2 at 3.35 Å) and 4 Ca (2 at 3.39, 1 at 3.66 and 1 at 3.93 Å)"}, "lowest_mixture_of_other_formulas": [{"formula": "CaIrIn4", "space_group": "Pmma", "share_of_atoms": 0.6, "formation_energy_eV_per_atom": -0.466, "structure_is_from": "the Materials Project"}, {"formula": "CaIrIn2", "space_group": "Pnma", "share_of_atoms": 0.4, "formation_energy_eV_per_atom": -0.56, "structure_is_from": "the Materials Project"}], "energy_above_that_mixture_meV_per_atom": 35}, "notes_on_the_results": {"notes": ["DFT reaches this structure both by itself and after a learned potential has taken the relaxation's first steps. No distortion of lower symmetry was looked for, except any that an order of spins or orbitals brings, so the crystal may be unstable against one.", "No lower state came from starting with parallel or opposed spins."]}, "run_times": {"relaxation_and_ground_state": ["The learned potential PET-MAD, first guess at the structure, which DFT may not use (20 atoms): 15 s on 4 vCPUs (AMD EPYC).", "r²SCAN single point, 3 runs (20 atoms): from 42 s to 46 s (both of those: 24 k-points, spin-polarised) on 4 vCPUs (Intel Xeon), summing to 2.2 min.", "r²SCAN single point, 8 runs: from 11 s (20 atoms, 72 k-points, spin-polarised, light settings) to 33 s (20 atoms, 192 k-points) on 16 vCPUs, summing to 2.8 min.", "r²SCAN relaxation, 2 runs (20 atoms): 14 s (36 k-points, 4 steps) and 23 s (84 k-points, 6 steps) on 16 vCPUs (Intel Xeon).", "r²SCAN single point with band energies (20 atoms, 120 k-points, bands at 117 k-points): 43 s on 16 vCPUs (Intel Xeon).", "r²SCAN single point with density of states (20 atoms, 48 k-points, 384-point k-mesh for the density of states): 55 s on 16 vCPUs (Intel Xeon).", "r²SCAN+SOC single point with density of states (20 atoms, 48 k-points, 384-point k-mesh for the density of states): 1.9 min on 16 vCPUs (Intel Xeon).", "Together these used 2.0 vCPU-hours."]}}